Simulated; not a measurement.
{"title": "Dissociative adsorption, on bare TiN(100): AlCl₃ monomer dissociates at its bond to Cl", "sort": "dissociative adsorption", "process": "Steps of this sort occur in chemical vapour and atomic layer deposition. These molecules and this surface are one of many combinations that were calculated for comparison, and need not be a working process.", "equation": "AlCl₃ → AlCl₂* + Cl*", "notation": "A star marks what is bound to the surface. AlCl₃ arrives as a monomer. Such compounds can form dimers or chains, and the energies leave out what it takes to part those.", "surface": "bare TiN(100)", "molecules": ["AlCl₃, aluminium trichloride"], "series": [{"series": "on several surfaces: AlCl₃ monomer dissociates at its bond to Cl", "what_changes": "the surface", "here": "bare TiN(100)"}, {"series": "on bare TiN(100): MCl₃ dissociates at its bond to Cl", "what_changes": "the central atom M", "here": "Al (monomer)"}, {"series": "on bare TiN(100): AlL₃ dissociates at its bond to L", "what_changes": "the ligand L", "here": "Cl (monomer)"}], "method": {"slab": "The slab was cut from the bulk crystal, with 4 atomic layers. The lowest 2 are held at the bulk's places. The cell has r²SCAN+rVV10's own lattice constants. For this record DFT relaxed all but the 52 held atoms of the slab's 104 (Ti₅₂N₅₂), in a periodic cell of 10.77 by 10.77 Å at 90° (1.16 nm²) that is 22.5 Å high.", "dft": "Plane-wave PAW DFT in our DFT code, with a cutoff of 510 eV (around which the plane waves fade out), a 3×3 mesh of k-points centred on Γ, Gaussian smearing of 0.2 eV and a dipole correction. Each gas is one molecule in a box, at the same cutoff. Structures were converged on r²SCAN+rVV10's own forces, to 0.03 eV/Å unless a doubt says otherwise, by our optimiser, in which a learned potential only chooses the next point. Each energy is then a single point with a search for lower electronic states, magnetic ones included. The values in rev-vdW-DF2 and RPBE are such single points on r²SCAN+rVV10's structures, and not those methods' own minima or saddles. RPBE has no dispersion term, so can put a state that dispersion binds, as it does a large adsorbed molecule, far too high.", "search": "Paths were searched with the potential PET-MAD (PET-MAD-S 1.6, learned from r²SCAN without spin), with D3(BJ) added. From 6 choices of reacting atoms it relaxed 191 poses with the bonds half made, tried to climb from 11 of them to saddles, and drove the bonds from 20 other starts, and found 26 paths, repeats included. The choices were of these sorts: with the molecule's Al brought to an N atom bonded to five Ti, and its Cl to a Ti atom bonded to five N; over one Ti atom; with the molecule's Al brought to a Ti atom bonded to five N, and its Cl to a Ti atom bonded to five N. A second learned potential made 129 further searches for saddles and relaxed 200 poses of the adsorbed gas. The path that is given began as the second potential's proposal. 9 of the lowest paths were then tried in DFT. The record gives one that runs downhill from the gas if there is one, and otherwise the lowest, preferring those without side reactions. Each saddle has a negative curvature in DFT, and was followed down on both sides. A lower path, or another reaction altogether, may exist. Any barrier between the gas and the path's start wasn't searched for in DFT.", "zero_point_terms": "They are harmonic, from the vibrations of 14 atoms at and around the reacting bonds, with all the others held. Each is for r²SCAN+rVV10's own states, and needn't suit a method whose value is between others.", "warnings": "The optimiser's points go through the program's interface for dynamics, which can warn of a trajectory's energy whenever the search jumps to an unrelated structure. A real change of electronic state at a given structure shows against its single point, and is then listed as a doubt."}, "known_errors": ["This sort of step missed our check against measurements. Against 10 barriers from the gas to the dissociation of H₂, CH₄ and NH₃ on elemental metals, derived from experiments, r²SCAN+rVV10 was off by 0.34 eV on average (55% of their mean size), and too low in 9. Of 24 differences over 0.3 eV between those cases, r²SCAN+rVV10 had the right sign in 24, and was off by 0.26 eV (35%) on average. Most of the references are for a rigid face, where ours relaxes. That of H₂ on Ru is on the way in from the gas, where ours is a later saddle. No precursor was checked.", "In 97 random steps of this kind, searched with one potential, a second search with twice the tries found a path more than 0.1 eV lower, or one with no barrier, in 16, where barriers averaged 0.9 eV. Three slower ones hadn't ended, and neither search can find a mechanism that wasn't among its routes.", "On our structures, mostly of non-metals, VASP's single points repeated 133 of r²SCAN+rVV10's barriers to 0.008 eV on average (1% of their mean size), and 159 reaction energies to 0.012 eV (1%). A finer k-mesh moved such values by under 0.01 eV on average (under 1%), and by 0.17 eV at most.", "Reactions weren't tested so.", "Energies are electronic ones, extrapolated to no smearing, with no zero-point, thermal or entropy terms and no spin–orbit coupling. They hold for this slab and coverage, and the slab's size wasn't varied for this case."], "doubts": ["Some of these results are doubtful; see the notes after them."], "reacting_bonds": {"site_and_mechanism": "with the molecule's Al brought to an N atom bonded to five Ti, and its Cl to a Ti atom bonded to five N", "bonds_to_break": ["Al105–Cl107"], "pairs_that_the_search_drew_together": ["Al105–N100", "Cl107–Ti90"]}, "outcome": "One saddle was found on the path.", "values": [{"quantity": "barrier", "definition": "The energy of the saddle less that of the path's start.", "eV": {"r²SCAN+rVV10": 1.19, "rev-vdW-DF2": 1.15, "RPBE": 1.27}, "agreement": "The slab's 2 methods with dispersion span 0.04 eV, or 3% of r²SCAN+rVV10's value.", "zero_point_term_to_add_eV": {"r²SCAN+rVV10": -0.03}}, {"quantity": "saddle's energy from the gas", "definition": "The energy of the saddle less that of the reactants apart. It's negative where the saddle lies below the gas's level.", "eV": {"r²SCAN+rVV10": -1.82, "rev-vdW-DF2": -1.48, "RPBE": -0.14}, "agreement": "The slab's 2 methods with dispersion agree on the sign, and span 0.34 eV, or 19% of r²SCAN+rVV10's value. RPBE, without dispersion, has the same sign as r²SCAN+rVV10.", "zero_point_term_to_add_eV": {"r²SCAN+rVV10": 0.02}}, {"quantity": "reverse barrier", "definition": "The energy of the saddle less that of the path's end.", "eV": {"r²SCAN+rVV10": 0.39, "rev-vdW-DF2": 0.36, "RPBE": 0.48}, "agreement": "The slab's 2 methods with dispersion span 0.03 eV, or 8% of r²SCAN+rVV10's value.", "zero_point_term_to_add_eV": {"r²SCAN+rVV10": 0.0}}, {"quantity": "adsorption energy", "definition": "The energy of the path's start less that of the reactants apart. It's negative where the gas binds, before it reacts. Only places near the reacting sites were searched.", "eV": {"r²SCAN+rVV10": -3.01, "rev-vdW-DF2": -2.63, "RPBE": -1.41}, "agreement": "The slab's 2 methods with dispersion agree on the sign, and span 0.38 eV, or 13% of r²SCAN+rVV10's value. RPBE, without dispersion, has the same sign as r²SCAN+rVV10.", "zero_point_term_to_add_eV": {"r²SCAN+rVV10": 0.04}}, {"quantity": "reaction energy", "definition": "The energy of the path's end less that of the reactants apart. It's negative where the step releases energy. The product is the minimum in which this path ends, and may not be the lowest.", "eV": {"r²SCAN+rVV10": -2.21, "rev-vdW-DF2": -1.85, "RPBE": -0.62}, "agreement": "The slab's 2 methods with dispersion agree on the sign, and span 0.36 eV, or 16% of r²SCAN+rVV10's value. RPBE, without dispersion, has the same sign as r²SCAN+rVV10.", "zero_point_term_to_add_eV": {"r²SCAN+rVV10": 0.02}}], "rate_constants": {"about": "log₁₀ of rates in s⁻¹ over one saddle at one site, by harmonic transition-state theory. Each takes its method's energies, and r²SCAN+rVV10's quantum vibrations of the atoms that the zero-point terms cover, with those under 50 cm⁻¹ raised to that. The spread is that of the methods with dispersion. It isn't the whole error, since tunnelling, other paths, anharmonic motion and the other atoms' entropy are left out. None is given where a barrier is too low for the theory, or from a molecule that the method binds by under 3kT. They haven't been checked against measurements, and aren't rates of growth or etching.", "tables": [{"of": "From the path's start over the saddle. The molecule can desorb instead, so this doesn't rank gases by how readily they react.", "rates": [{"celsius": 100, "log10_per_second": {"r²SCAN+rVV10": -3.4, "rev-vdW-DF2": -2.8, "RPBE": -4.4}, "spread_in_decades": 0.6}, {"celsius": 200, "log10_per_second": {"r²SCAN+rVV10": 0.0, "rev-vdW-DF2": 0.5, "RPBE": -0.8}, "spread_in_decades": 0.5}, {"celsius": 300, "log10_per_second": {"r²SCAN+rVV10": 2.2, "rev-vdW-DF2": 2.6, "RPBE": 1.5}, "spread_in_decades": 0.4}, {"celsius": 400, "log10_per_second": {"r²SCAN+rVV10": 3.7, "rev-vdW-DF2": 4.1, "RPBE": 3.2}, "spread_in_decades": 0.4}]}, {"of": "Backwards from the path's end over the saddle.", "rates": [{"celsius": 100, "log10_per_second": {"r²SCAN+rVV10": 7.0, "rev-vdW-DF2": 7.3, "RPBE": 5.8}, "spread_in_decades": 0.3}, {"celsius": 200, "log10_per_second": {"r²SCAN+rVV10": 8.1, "rev-vdW-DF2": 8.4, "RPBE": 7.2}, "spread_in_decades": 0.3}, {"celsius": 300, "log10_per_second": {"r²SCAN+rVV10": 8.8, "rev-vdW-DF2": 9.1, "RPBE": 8.0}, "spread_in_decades": 0.3}, {"celsius": 400, "log10_per_second": {"r²SCAN+rVV10": 9.4, "rev-vdW-DF2": 9.5, "RPBE": 8.7}, "spread_in_decades": 0.1}]}]}, "notes": ["A separate search over sites and conformers found no product of this equation alone that lies more than 0.05 eV below this path's.", "rev-vdW-DF2's values are less sure, since the program warned of the path's start (density in vacuum).", "RPBE's values are less sure, since the program warned of the path's start (density in vacuum)."], "states": {"about": "All of these are r²SCAN+rVV10's, unless a key names another method. An atom's number is its place in the cell, and a bonded neighbour is any atom within about 1.3 times the sum of the covalent radii, which at a saddle can be a mere contact. Energies count from the surface before the step, with any arriving gas far away. An imaginary wavenumber is from DFT's curvature along a direction that the optimiser's model gave, so its size is a lower limit. Where a molecule has no bound empty level, its LUMO is a state of its box. A d band's centre is taken from 10 eV below the Fermi level to 5 eV above. The dipole is the whole cell's, and is positive where its positive end is on top.", "in_order": [{"state": "the surface before the step", "is": "a minimum", "bonded_neighbours_Å": {"Ti90": "N77 2.00, N99 2.12, N100 2.12, N98 2.12, N103 2.12", "N100": "Ti87 2.12, Ti88 2.12, Ti91 2.12, Ti90 2.12, Ti65 2.16"}, "bader_charges_e": {"Ti90": 1.84, "N100": -1.78}, "work_function_eV": 2.79, "d_band_centres_from_the_fermi_level_eV": {"Ti90": 0.6}, "dipole_e_Å": -0.14}, {"state": "the arriving gas", "is": "a molecule of AlCl₃", "lengths_Å": {"Al105–Cl107": 2.07}, "bonded_neighbours_Å": {"Al105": "Cl107 2.07, Cl108 2.07, Cl106 2.07", "Cl107": "Al105 2.07"}, "bader_charges_e": {"Al105": 2.44, "Cl107": -0.81}, "homo_lumo_gap_eV": {"r²SCAN+rVV10": 6.51}}, {"state": "the path's start", "is": "a minimum", "energy_eV": -3.01, "lengths_Å": {"Al105–Cl107": 2.17, "Al105–N100": 1.86, "Cl107–Ti90": 2.64}, "bonded_neighbours_Å": {"Ti90": "N98 2.03, N77 2.06, N99 2.12, N103 2.14, N100 2.25, Cl107 2.64", "N100": "Al105 1.86, Ti87 2.22, Ti88 2.22, Ti91 2.22, Ti65 2.24, Ti90 2.25", "Al105": "N100 1.86, Cl106 2.15, Cl108 2.15, Cl107 2.17", "Cl107": "Al105 2.17, Ti90 2.64"}, "bader_charges_e": {"Ti90": 1.82, "N100": -2.1, "Al105": 2.47, "Cl107": -0.82, "sum over the atoms from the gas": -0.02}, "work_function_eV": 3.62, "dipole_e_Å": -0.7, "other_bonds_since_the_reactants": "Ti87–Cl106 and Ti91–Cl108 formed"}, {"state": "the saddle", "is": "a saddle", "energy_eV": -1.82, "lengths_Å": {"Al105–Cl107": 3.94, "Al105–N100": 1.96, "Cl107–Ti90": 2.58}, "imaginary_wavenumber_per_cm": 66, "bonded_neighbours_Å": {"Ti90": "N98 2.06, N77 2.11, N99 2.13, N103 2.15, N100 2.19, Cl107 2.58", "N100": "Al105 1.96, Ti65 2.13, Ti90 2.19, Ti87 2.19, Ti91 2.20, Ti88 2.28", "Al105": "N100 1.96, Cl108 2.20, Cl106 2.20", "Cl107": "Ti90 2.58, Ti85 2.80"}, "bader_charges_e": {"Ti90": 1.91, "N100": -1.99, "Al105": 1.66, "Cl107": -0.72, "sum over the atoms from the gas": -0.72}, "work_function_eV": 4.23, "dipole_e_Å": -1.09, "other_bonds_since_the_reactants": "Ti85–Cl107, Ti87–Cl106 and Ti91–Cl108 formed"}, {"state": "the path's end", "is": "a minimum", "energy_eV": -2.21, "lengths_Å": {"Al105–Cl107": 5.31, "Al105–N100": 2.0, "Cl107–Ti90": 3.88}, "bonded_neighbours_Å": {"Ti90": "N77 2.00, N98 2.05, N99 2.11, N103 2.13, N100 2.16", "N100": "Al105 2.00, Ti65 2.13, Ti90 2.16, Ti91 2.19, Ti87 2.20, Ti88 2.26", "Al105": "N100 2.00, Cl106 2.20, Cl108 2.21", "Cl107": "Ti85 2.32"}, "bader_charges_e": {"Ti90": 1.86, "N100": -1.98, "Al105": 1.58, "Cl107": -0.68, "sum over the atoms from the gas": -0.76}, "work_function_eV": 4.28, "dipole_e_Å": -1.12, "other_bonds_since_the_reactants": "Ti85–Cl107, Ti87–Cl106 and Ti91–Cl108 formed"}]}, "structures": {"about": "Positions in Å of the reacting groups and the atoms that hold them, with the vacuum along +z. The slab is periodic in its plane, so two bonded atoms may be printed a cell apart. The minima and saddles are r²SCAN+rVV10's.", "the path's start": "Ti65 5.39 5.37 10.33; N77 5.80 3.31 10.24; Ti85 4.13 0.80 12.23; Ti87 3.22 4.98 12.30; Ti88 4.96 7.54 12.24; Ti90 5.81 3.20 12.29; Ti91 7.54 5.83 12.30; N98 6.22 1.21 12.35; N99 3.71 2.88 12.36; N100 5.38 5.38 12.57; N103 7.89 3.72 12.36; Al105 5.44 5.13 14.41; Cl106 3.45 5.51 15.13; Cl107 5.84 3.06 14.93; Cl108 7.15 6.23 15.11", "the saddle": "Ti65 5.38 5.39 10.34; N77 5.79 3.32 10.28; Ti85 4.16 0.85 12.33; Ti87 3.23 4.95 12.32; Ti88 4.96 7.60 12.31; Ti90 5.78 3.20 12.39; Ti91 7.53 5.76 12.33; N98 6.27 1.21 12.23; N99 3.68 2.92 12.27; N100 5.38 5.36 12.47; N103 7.88 3.70 12.37; Al105 5.22 6.02 14.31; Cl106 3.39 4.98 14.97; Cl107 5.16 2.09 14.63; Cl108 7.25 5.53 15.02", "the path's end": "Ti65 5.38 5.40 10.31; N77 5.80 3.32 10.25; Ti85 4.13 0.82 12.48; Ti87 3.24 4.95 12.32; Ti88 4.96 7.58 12.31; Ti90 5.80 3.26 12.25; Ti91 7.54 5.77 12.32; N98 6.23 1.25 12.34; N99 3.72 2.90 12.31; N100 5.39 5.36 12.44; N103 7.88 3.71 12.35; Al105 5.25 6.03 14.32; Cl106 3.58 4.75 14.97; Cl107 4.12 0.86 14.79; Cl108 7.28 5.47 14.99"}, "notes_on_the_results": {"doubts": ["The program warned of the electronic state or energy of the path's start (density in vacuum)."]}, "run_times": ["search for the step's paths with the learned potential PET-MAD and D3(BJ) (108 atoms): 3,081 s on 16 vCPUs (AMD EPYC).", "first guesses at the step's saddles with the learned potential PET-MAD and D3(BJ) (108 atoms): 322 s on 16 vCPUs (AMD EPYC).", "searches for saddles and their ends with a learned potential, and not DFT, 3 runs (108 atoms): 5 to 124 s each on one shared H100.", "turning groups about their bonds, with no energies: 3 s on 4 vCPUs (AMD EPYC).", "relaxations with a learned potential, and not DFT, 2 runs (108 atoms): 18 to 51 s each on one shared H100.", "checks of the proposed structures with the learned potential PET-MAD and D3(BJ), 2 runs (108 atoms): 14 to 120 s each on 8 vCPUs (AMD EPYC, Intel Xeon).", "r²SCAN+rVV10 relaxation in our DFT code, with the learned potential PET-MAD choosing the steps, 6 runs (104 to 108 atoms): 167 to 692 s each on 16 vCPUs (AMD EPYC, Intel Xeon).", "r²SCAN+rVV10 single point in our DFT code, with a search for lower electronic states, 9 runs (104 to 108 atoms): 689 to 1,844 s each on 16 vCPUs (AMD EPYC, AMD EPYC 9755, Intel Xeon).", "r²SCAN+rVV10 relaxation of a molecule in our DFT code, with the learned potential PET-MAD choosing the steps (4 atoms): 19 s on 8 vCPUs (AMD EPYC).", "r²SCAN+rVV10 single point of a molecule in our DFT code, with a search for lower electronic states (4 atoms): 19 s on 8 vCPUs (AMD EPYC).", "r²SCAN+rVV10 search for saddles and their ends in our DFT code, with the learned potential PET-MAD choosing the steps (108 atoms): 3,858 s on 16 vCPUs (AMD EPYC).", "search for the lowest product with the learned potential PET-MAD and D3(BJ) (108 atoms): 240 s on 16 vCPUs (Intel Xeon).", "rev-vdW-DF2 single point of a molecule in our DFT code, with a search for lower electronic states (4 atoms): 13 s on 8 vCPUs (AMD EPYC).", "RPBE single point of a molecule in our DFT code, with a search for lower electronic states (4 atoms): 10 s on 8 vCPUs (AMD EPYC).", "rev-vdW-DF2 single point in our DFT code, with a search for lower electronic states (104 atoms): 488 s on 16 vCPUs (AMD EPYC).", "RPBE single point in our DFT code, with a search for lower electronic states (104 atoms): 362 s on 16 vCPUs (AMD EPYC).", "rev-vdW-DF2 single points on 3 structures in our DFT code, with a search for lower electronic states (108 atoms): 1,247 s on 16 vCPUs (AMD EPYC).", "RPBE single points on 3 structures in our DFT code, with a search for lower electronic states (108 atoms): 1,215 s on 16 vCPUs (AMD EPYC).", "r²SCAN+rVV10 force constants by finite differences in our DFT code, 4 runs (104 to 108 atoms): 1,981 to 8,847 s each on 16 vCPUs (AMD EPYC, Intel Xeon).", "r²SCAN+rVV10 force constants by finite differences in our DFT code (4 atoms): 55 s on 8 vCPUs (AMD EPYC)."]}